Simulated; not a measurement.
{"formula": "Na2Ba6Cr2Ru2O17", "space_group": "P6_3/mmc", "property": "orbital make-up of the electronic states", "method": {"name": "r²SCAN, with Löwdin's projections of the states", "program": "our DFT code", "known_error": "In our tests on 61 crystals, our DFT code and VASP agreed within 0.05 eV on a centre and 1 point on a share nine times in ten, but another choice of orbitals often changes a share by 10 to 60% of itself, and typically moves a centre by 0.1 eV, or by 0.3 for an early metal's d and 0.7 for a metal's p."}, "notes": ["Our DFT code projects the states on free atoms' orbitals, made orthogonal by Löwdin's method, and our own script averages over energy, so counts and shares are approximate.", "A shell's centre is the mean energy of the middle 80% of its filled states, over all its element's atoms, and its marks are the means around their 10% and 90% points. Its count includes its share of the bonds, so a formally empty shell has one too.", "What a shell has below the lowest energy that is counted, as in the 2s bands of N, O and F, is left out, so its count can be short.", "Energies are from the valence-band top, and states are counted down to −12 eV, or −17 for Ba 5p. A shell may have gaps between its marks, so its centre is a mean and needn't be a level. Weight in a distant band can pull a mark far out, and the centre too.", "The shares of the highest filled and the lowest empty state are means over any states that are degenerate with them. Those within 0.3 eV can differ, since a flatter band nearby can outweigh that state.", "The rest of the states lies in shells that aren't named, such as most elements' outer s, or in no orbital, as between the atoms. Most metals' empty p shells aren't projected on, so their neighbours' counts and shares take in part of that weight.", "The empty d shell of Ba is projected on for the shares, and not for the counts.", "The d shell of Ba is wide enough to take in part of the neighbours' states, so its weight in the filled states can be too high.", "These states are calculated without spin–orbit coupling, which would split Ba 5p.", "The remaining notes are on the crystal's structure and ground state.", "r²SCAN can choose the wrong magnetic order, or give one to a crystal that really has none."], "caution": "The crystal's structure or ground state is in some doubt; see the notes after the results.", "values": {"filled_shells": {"Ba 5p": {"electrons_per_atom": 5.9, "centre_eV": -12.54, "lower_mark_eV": -12.9, "upper_mark_eV": -11.6}, "Cr 3d": {"electrons_per_atom": 3.9, "centre_eV": -5.22, "lower_mark_eV": -5.9, "upper_mark_eV": -1.4}, "Ru 4d": {"electrons_per_atom": 5.5, "centre_eV": -5.07, "lower_mark_eV": -6.7, "upper_mark_eV": -1.1}, "O 2p": {"electrons_per_atom": 5.0, "centre_eV": -3.92, "lower_mark_eV": -5.9, "upper_mark_eV": -2.1}}, "shares_within_0.3_eV_of_the_valence_band_top_percent": {"Cr 3d": 51, "O 2p": 39, "Ba 5d": 4, "Ru 4d": 1, "the rest": 5}, "shares_within_0.3_eV_of_the_conduction_band_bottom_percent": {"Cr 3d": 38, "O 2p": 33, "Ru 4d": 20, "Ba 5d": 5, "the rest": 4}, "shares_of_the_highest_filled_state_percent": {"Cr 3d": 51, "O 2p": 42, "Ba 5d": 3, "the rest": 4}, "shares_of_the_lowest_empty_state_percent": {"Cr 3d": 53, "O 2p": 32, "Ba 5d": 5, "Ru 4d": 4, "the rest": 6}}, "structure": {"cell": {"a": 5.836, "c": 29.645}, "sites": [["Na", "4e", 0, 0, 0.1244], ["Ba", "2a", 0, 0, 0], ["Ba", "2b", 0, 0, 0.25], ["Ba", "4f", "1/3", "2/3", 0.0928], ["Ba", "4f", "1/3", "2/3", 0.6789], ["Cr", "4f", "1/3", "2/3", 0.5523], ["Ru", "4f", "1/3", "2/3", 0.2046], ["O", "4f", "1/3", "2/3", 0.0042], ["O", "6h", 0.4875, -0.025, 0.25], ["O", "12k", 0.1774, 0.3548, 0.1702], ["O", "12k", 0.1764, 0.3528, 0.5732]], "relaxed_in": "r²SCAN", "starting_structure": "a measured one from the Crystallography Open Database"}, "ground_state": {"method": "r²SCAN", "program": "our DFT code", "energy_above_hull_meV_per_atom": 0, "magnetic_order": "antiferromagnetic"}, "notes_on_the_results": {"notes": ["The highest energy at which Ba 5p holds most of the states is −12.04 eV, and the next band begins 5.15 eV above that.", "The remaining notes are on the crystal's structure and ground state.", "In its magnetic order, a distortion shifts atoms by up to 0.05 Å, which is averaged out in the structure that is given.", "Without a U, the gap in r²SCAN of a compound with moments on an open d shell can be several times too narrow.", "The ground state leaves out spin–orbit coupling, which is strong on Ru, and can change or remove the moments, and with them the order and any gap."]}, "run_times": {"this_property": ["Our DFT code, r²SCAN single point with density of states, 2 runs (116 atoms, 45 k-points, 180-point k-mesh for the density of states, spin-polarised): 50 to 56 min each on 16 vCPUs (AMD EPYC).", "Of these, the runs added for the analysis of the shells (methods run: r²SCAN) used 13 vCPU-hours.", "Of these, the runs added for the analysis of the band edges (methods run: r²SCAN) used 15 vCPU-hours.", "A calculation may also rest on runs that weren't added for it."]}}